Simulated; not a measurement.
{"step": "CCC* → C2* + C*", "face": "Al₃Ta(110)", "about": "Part of a network of reactions for the thermal atomic layer deposition of Al3Ta on itself. The slab was cut from the crystal at rev-vdW-DF2's lattice (a = 3.846, c = 8.550 Å), and is 8.1 Å thick, with its lowest 57% of atoms held and Al outermost. In rev-vdW-DF2 it had the lowest surface energy of 23 endings of 9 low-index faces that aren't polar, each in its smallest cell, at chemical potentials midway between those of the film's equilibria with its two neighbouring solids. In rev-vdW-DF2's tests of this slab with Cl, CO and an adatom, a finer k-mesh than the energies' moved an energy of adsorption by up to 0.01 eV (0.7%), a wider cell (where the site was the same) by 0.01 eV (0.6%), and more held layers by 0.04 eV (2.3%), where the percentages are of those energies' mean size.", "method": "Plane-wave PAW DFT in our DFT code. rev-vdW-DF2 made the structures and vibrations, from starts that learned potentials proposed, and r²SCAN+rVV10, optB88-vdW and RPBE are single points on those structures. optB88-vdW is close kin to rev-vdW-DF2, so their agreement shows little, and RPBE has no dispersion, so it binds large fragments too weakly. A star marks what is adsorbed. Each fragment is alone in its cell on a clean face, where a film that grows is crowded and rough. Energies are electronic, with no zero-point energy unless they say so. The slab is Al66Ta18, with its lowest 48 atoms held, in a cell of 1.40 nm² by 22.5 Å, with a dipole correction. Its k-mesh is 2×2 shifted for structures and 3×3 for energies, which are extrapolated from a Gaussian smearing of 0.2 eV. Each energy had a search for lower electronic states. rev-vdW-DF2's also tested for a magnet, and the other methods have spin only where it found one. Wavenumbers are with the slab held still, so by the reduced mass the stretch of a bond to one of its atoms is too low, by up to about half where that atom is much the lighter. Reactants and products are each at their lowest found, and apart, from runs that aren't among those timed here. Atoms count as bonded within 1.22 times the sum of their covalent radii plus 0.1 Å, and hollows of different stacking aren't told apart.", "search": "The learned potential PET-MAD began 18 scans and 40 guesses with the bonds half made, and refined the lowest, which it also tried at 24 other places. Another learned potential climbed from 32 copies of the lowest tops. DFT tried 3 of the lowest paths, and a lower one may exist. Moves between sites and conformers are taken to be faster than the step. One calculator jumped between all these structures, which is the likely cause of any warning on its trajectory's energy.", "known_errors": ["Against 15 barriers of small molecules on Ru, Rh, Ir and NiAl, derived from measurements (three are those of functionals that match molecular beams, one of them RPBE), the mean absolute error was 0.41 eV (46% of the mean size) in rev-vdW-DF2, 0.50 (55%) in r²SCAN+rVV10, 0.35 (39%) in optB88-vdW and 0.16 (18%) in RPBE. On average rev-vdW-DF2 put the 7 from the gas 0.56 eV (77%) too low, the 5 splittings on the surface 0.29 eV (31%) too low and the 3 recombinations 0.28 eV (22%) too high. In rev-vdW-DF2, 29 differences between them of over 0.2 eV (0.87 on average) were 58% off, and 86% had the right sign. So rev-vdW-DF2 missed our pass mark (0.2 eV and 25%, with differences under 50% off and 85% right in sign). RPBE met it. Trends between faces are barely tested. No measured case had a halogen, a precursor or a large ligand, or was on Mo or a silicide.", "No measured case had B, Si, P, a bare cluster or a C–C scission, and the error in an energy of formation grows with each atom.", "A random 162 steps were searched again on PET-MAD alone, about three times as hard and from another seed. In rev-vdW-DF2 its top was over 0.1 eV lower (about 14% of a typical barrier) in 24, and that much higher in 11. Only 10 of the lower ones were converged saddles that lead to the products, and those were at most 0.5 eV lower.", "As a test of the program alone, VASP made r²SCAN+rVV10 single points on the same structures for 1099 steps of smaller fragments without spin. Its barriers differed from our DFT code's by a mean 0.004 eV (0.6% of their mean size), and by at most 0.03."], "outcome": "The top is a saddle that was converged on DFT's forces, with a negative curvature along its mode. DFT relaxations from its two sides gave the structures before and after it. Those could stop at 0.05 eV/Å, so either may be a shelf and no true minimum.", "top_above_the_reactants_eV": {"rev-vdW-DF2": 2.9, "r²SCAN+rVV10": 3.27, "optB88-vdW": 2.92, "RPBE": 3.09, "range": "0.37 eV, 12% of their mean size (0.37 eV without RPBE)"}, "reaction_energy_eV": {"rev-vdW-DF2": 2.12, "r²SCAN+rVV10": 2.41, "optB88-vdW": 2.13, "RPBE": 2.16, "range": "0.29 eV, 13% of their mean size (0.29 eV without RPBE)", "signs": "agree"}, "rates": {"about": "By transition-state theory, at kT/h over the highest in free energy of the top and the two sides, with no tunnelling, diffusion or count of equivalent paths. Where two fragments meet, a constant is per site, and is to be multiplied by both coverages. The adsorbate's atoms vibrate harmonically on a rigid slab, with imaginary modes and those under 50 cm⁻¹ raised to that, which understates the entropy of what is loosely bound.", "°C": [200, 300, 400], "forward": {"rev-vdW-DF2_zero_point_change_to_the_top_eV": -0.09, "rev-vdW-DF2_prefactor_over_the_top_at_300_°C_per_s": "1.1e+13", "log10_rate_constant_per_s": {"rev-vdW-DF2": [-16.9, -11.6, -7.9], "r²SCAN+rVV10": [-20.9, -14.9, -10.7], "optB88-vdW": [-17.1, -11.8, -8.1], "RPBE": [-19.0, -13.3, -9.4], "range": [4.0, 3.3, 2.8], "range_without_RPBE": [4.0, 3.3, 2.8]}}, "backward": {"rev-vdW-DF2_zero_point_change_to_the_top_eV": 0.0, "rev-vdW-DF2_prefactor_over_the_top_at_300_°C_per_s": "7.1e+12", "log10_rate_constant_per_s": {"rev-vdW-DF2": [4.6, 6.1, 7.1], "r²SCAN+rVV10": [3.6, 5.3, 6.4], "optB88-vdW": [4.5, 6.0, 7.0], "RPBE": [2.9, 4.7, 5.9], "range": [1.7, 1.4, 1.2], "range_without_RPBE": [1.0, 0.8, 0.7]}}}, "in_rev-vdW-DF2": {"apart": {"CCC*": "C to 2 Al and 1 Ta (×2); C to 1 Ta", "C*": "C to 3 Al and 1 Ta", "C2*": "C to 2 Al and 1 Ta (×2)"}, "along_the_path": {"before": {"eV_against_the_top_on_the_structures_mesh": -2.84, "parting_C2–C3_Å": 1.32, "bonded": "C to 2 Al and 1 Ta (×2); C to 1 Ta"}, "top": {"eV_against_the_top_on_the_structures_mesh": 0.0, "parting_C2–C3_Å": 2.02, "bonded": "C to 2 Al and 1 Ta; C to 1 Al and 1 Ta; C to 4 Al and 1 Ta"}, "after": {"eV_against_the_top_on_the_structures_mesh": -0.25, "parting_C2–C3_Å": 2.6, "bonded": "C to 2 Al and 1 Ta; C to 1 Al and 1 Ta; C to 4 Al and 1 Ta"}}, "at_the_top": {"bonds_to_the_slab_Å": {"C1–Al(s)": [2.0, 2.01], "C1–Ta(s)": [2.42], "C2–Al(s)": [2.0], "C2–Ta(s)": [2.3], "C3–Al(s)": [1.89, 2.14, 2.35, 2.4], "C3–Ta(s)": [2.04]}, "own_bonds_Å": {"C1–C2": 1.36}, "bader_charge_e": -4.37, "bader_charges_e": {"C1": -1.42, "C2": -0.82, "C3": -2.13}, "work_function_eV": {"clean": 4.01, "with_it": 4.13}, "d_band_centre_of_the_bonded_atoms_when_clean_eV": 0.47, "largest_move_of_a_slab_atom_Å": 0.93, "wavenumbers_cm-1": "412i 258 345 380 432 470 521 807 1283", "structure_Å": "C1 0.00 0.00 0.88; C2 0.20 1.35 0.88; C3 -1.15 2.25 -0.33; Ta(s) -0.02 0.89 -1.36; Al(s) 1.42 -1.17 0.10; Al(s) -1.47 -1.14 0.13; Al(s) 1.07 2.99 0.16; Al(s) -1.45 3.13 -2.48; Al(s) -2.78 1.06 -1.03; Al(s) -1.81 3.79 0.55"}}, "notes_on_the_results": {"doubts": ["The top moves an atom of the slab by 0.93 Å, so it doesn't simply lie on the face as that was cut."]}, "run_times": ["a search for a fragment's poses with the learned potential PET-MAD (87 atoms): 340 s on 16 vCPUs (Intel Xeon).", "a search for a step's saddles with the learned potential PET-MAD (87 atoms): 733 s on 16 vCPUs (AMD EPYC).", "rev-vdW-DF2 search for a saddle and its ends in our DFT code, with the learned potential PET-MAD choosing the steps, 2 runs (87 atoms): 637 to 2,559 s each on 16 vCPUs (Intel Xeon).", "rev-vdW-DF2 relaxation of a slab in our DFT code (84 atoms): 35 s on 16 vCPUs (AMD EPYC).", "rev-vdW-DF2 single point on a slab in our DFT code, with a search for lower electronic states, 3 runs (84 to 87 atoms): 15 to 277 s each on 16 vCPUs (AMD EPYC, Intel Xeon).", "r²SCAN+rVV10 single point on a slab in our DFT code, with a search for lower electronic states, 2 runs (84 to 87 atoms): 89 to 147 s each on 16 vCPUs (AMD EPYC).", "optB88-vdW single point on a slab in our DFT code, with a search for lower electronic states, 2 runs (84 to 87 atoms): 43 to 64 s each on 16 vCPUs (AMD EPYC, Intel Xeon).", "RPBE single point on a slab in our DFT code, with a search for lower electronic states, 2 runs (84 to 87 atoms): 25 to 46 s each on 16 vCPUs (AMD EPYC, Intel Xeon).", "searches for saddles and their ends with a learned potential, and not DFT (87 atoms): 18 s on one shared H100.", "rev-vdW-DF2 force constants of an adsorbate by finite differences in our DFT code (87 atoms): 233 s on 16 vCPUs (AMD EPYC)."]}